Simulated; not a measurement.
{"formula": "Ta2Nb5Fe", "space_group": "Pbam", "property": "magnetic ground state among collinear orders", "method": {"name": "r²SCAN", "program": "dft", "known_error": "On metals of V to Ni other than oxides and halides in our tests, it told rightly whether a magnet has a net moment or is an antiferromagnet in 82 of 96, made strong magnets' net moments 14% too large on average, and gave moments to 13 of 22 that have no magnetic order. Its competing phases and elements may have used any of our builds. Put on one zero, their energies agreed within 0.13 meV per atom in nine of ten, but about one magnetic run in fifty ended in another state."}, "notes": ["The moments are spins alone, and a site's is that within a sphere whose radius is about 0.4 of its atom's shortest bond.", "A label such as Nb2 counts that element's sites, in the structure's order.", "The values with spin–orbit coupling rest on a further run, with no atom moved and the spins started along c. All the others leave it out.", "r²SCAN puts the magnetic metals Cr, Fe and Co too low in energy beside many of their compounds, so one that has been made can seem unstable, most of all where that element is among its competing phases.", "Plain r²SCAN's moments in the antiferromagnetic metals that we tested were about right where the measured ones are large, but 1 to 2 μB too high where those are about 2 μB or less. Plain r²SCAN also gives moments, small or large, to many metals that have no magnetic order."], "caution": "Some of these results are doubtful; see the notes after them.", "values": {"magnetic_order": "antiferromagnetic", "kind_of_order_is_decided_in_this_method": true, "net_moment_μB_per_formula_unit": 0.0, "site_moments_μB": {"Ta": [0.17, -0.17], "Nb2": [0.19, -0.19], "Nb3": [0.05, -0.05], "Fe": [2.02, -2.02]}, "with_spin_orbit": {"sizes_of_spin_moments_μB": {"Ta": 0.17, "Nb": {"from": 0.01, "to": 0.18}, "Fe": 2.02}}, "without_it_on_the_same_k_points": {"sizes_of_spin_moments_μB": {"Ta": 0.17, "Nb": {"from": 0.01, "to": 0.18}, "Fe": 2.03}}, "list_of_orders": [{"order": "the ground state's order (spins opposed in none of the Fe–Fe pairs at 3.27 Å, none at 6.46 Å, none at 7.24 Å and all at 7.26 Å)", "energy_meV_per_magnetic_atom": -3.4}, {"order": "parallel spins on Fe", "energy_meV_per_magnetic_atom": 0}, {"order": "spins opposed in none of the Fe–Fe pairs at 3.27 Å, none at 6.46 Å, none at 7.24 Å and half at 7.26 Å", "energy_meV_per_magnetic_atom": 0.7}, {"order": "spins opposed in none of the Fe–Fe pairs at 3.27 Å, all at 6.46 Å, all at 7.24 Å and half at 7.26 Å", "energy_meV_per_magnetic_atom": 8.0}, {"order": "spins opposed in all of the Fe–Fe pairs at 3.27 Å, none at 6.46 Å, all at 7.24 Å and none at 7.26 Å", "energy_meV_per_magnetic_atom": 85}]}, "structure": {"cell": {"a": 6.475, "b": 12.984, "c": 3.268}, "sites": [["Ta", "4g", 0.233, 0.38, 0], ["Nb", "2b", 0, 0, 0.5], ["Nb", "4g", 0.2457, 0.1232, 0], ["Nb", "4h", 0.0139, 0.749, 0.5], ["Fe", "2d", 0, 0.5, 0.5]], "relaxed_in": "r²SCAN", "starting_structure": "a calculated one from the Alexandria database"}, "ground_state": {"method": "r²SCAN", "program": "dft", "energy_above_hull_meV_per_atom": 54}, "notes_on_the_results": {"notes": ["By their coarse meshes of k-points, the list's energies can be several meV off.", "Spins are parallel out to 6.54 Å, and opposed in half of the Fe–Fe pairs at 7.25 Å and in all at 7.96 Å. The spins form alternating (010) layers, 6.5 Å apart.", "This is the lowest state found from 16 collinear starts. The list's distances and energies, per Fe, are from rougher runs with fewer k-points, on the structure relaxed from parallel spins. With the two compared states relaxed and with the full k-points, this state lies 8.2 meV per Fe below the state whose large Fe spins are parallel. The list leaves out further states, from +66 up."]}}